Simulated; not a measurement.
{"series": "Exchange of X in RuX3 with SiH4, giving the hydride and SiH3–X, in the gas", "what_changes": "the ligand X", "about": "These values are gathered from the members' own records, and the series may have further members that aren't given here. A pair of members is compared in the methods that have both. The methods disagree on it if two put it in opposite orders, each by more than any stated margin, and it's otherwise too close to tell if one is within that margin. Signs are counted likewise. A percentage is null where the mean size is within the margin. Agreement between methods doesn't show that they're right.", "quantities": [{"quantity": "the reaction's enthalpy at 298 K, in kJ/mol", "methods_and_checks": ["Single points, in Gaussian bases, on PBE0-D3(BJ) structures, with shared vibrational and spin–orbit terms. CCSD(T) is in a triple-zeta basis, with MP2's correction to quadruple zeta. A member may never have been made. The check that follows covers only the members that are marked as within it. On 30 measured exchange enthalpies (nearly all the mean, per ligand, of replacing all of a centre's halides, methyls or hydrides with HF or water), ωB97M-V is off by a mean of 5 kJ/mol (11%), and passes the marks that were set beforehand."], "members": [{"member": "RuF3 (X = F)", "ωB97M-V": -159.5, "PBE0-D3(BJ)": -153.9, "r²SCAN-D4": -147.4, "ωB97M(2)": -155.9, "CCSD(T)": -177.2}, {"member": "RuCl3 (X = Cl)", "note": "The DFT code warned of RuCl3 in CCSD(T) (reference not lowest), so that method's value is less sure.", "ωB97M-V": -71.3, "PBE0-D3(BJ)": -62.5, "r²SCAN-D4": -46.6, "ωB97M(2)": -59.7, "CCSD(T)": -70.0}, {"member": "RuBr3 (X = Br)", "note": "The DFT code warned of RuBr3 in CCSD(T) (reference not lowest), so that method's value is less sure.", "ωB97M-V": -46.6, "PBE0-D3(BJ)": -37.0, "r²SCAN-D4": -20.9, "ωB97M(2)": -30.6, "CCSD(T)": -40.4}, {"member": "RuI3 (X = I)", "note": "The DFT code warned of RuI3 in CCSD(T) (reference not lowest), so that method's value is less sure.", "ωB97M-V": -11.6, "PBE0-D3(BJ)": -1.7, "r²SCAN-D4": 14.7, "ωB97M(2)": 11.6, "CCSD(T)": 2.8}], "agreement": {"margin": 4.0, "all methods": {"on_each_member's_sign": {"agree": 3, "disagree": 1}, "on_each_pair's_order": {"agree": 6, "disagree": 0}}, "PBE0-D3(BJ) against ωB97M-V": {"on_each_member's_sign": {"agree": 3, "disagree": 0, "too_close_to_tell": 1}, "on_each_pair's_order": {"agree": 6, "disagree": 0}, "mean_difference": 8.47, "mean_absolute_difference_as_percent_of_the_mean_size": 11.7, "mean_absolute_difference_in_changes_between_members_as_percent_of_their_mean_size": 2.9}, "r²SCAN-D4 against ωB97M-V": {"on_each_member's_sign": {"agree": 3, "disagree": 1}, "on_each_pair's_order": {"agree": 6, "disagree": 0}, "mean_difference": 22.2, "mean_absolute_difference_as_percent_of_the_mean_size": 30.7, "mean_absolute_difference_in_changes_between_members_as_percent_of_their_mean_size": 9.3}, "ωB97M(2) against ωB97M-V": {"on_each_member's_sign": {"agree": 3, "disagree": 1}, "on_each_pair's_order": {"agree": 6, "disagree": 0}, "mean_difference": 13.6, "mean_absolute_difference_as_percent_of_the_mean_size": 18.8, "mean_absolute_difference_in_changes_between_members_as_percent_of_their_mean_size": 13.5}, "CCSD(T) against ωB97M-V": {"on_each_member's_sign": {"agree": 3, "disagree": 0, "too_close_to_tell": 1}, "on_each_pair's_order": {"agree": 6, "disagree": 0}, "mean_difference": 1.05, "mean_absolute_difference_as_percent_of_the_mean_size": 13.7, "mean_absolute_difference_in_changes_between_members_as_percent_of_their_mean_size": 21.6}}}, {"quantity": "the saddle point's enthalpy over the separate reactants at 298 K, in kJ/mol", "methods_and_checks": ["Single points, in Gaussian bases, on PBE0-D3(BJ) structures, with shared vibrational and spin–orbit terms. CCSD(T) is in a triple-zeta basis, with MP2's correction to quadruple zeta. A member may never have been made. The check that follows covers only the members that are marked as within it. A check on 9 measured activation energies (of β-hydride elimination from alkyls of B, Al and Ga, and of the decay of SiH4, Si2H6 and GeH4) missed its marks, as only 5 gave a saddle in PBE0. With ωB97M-V added for such saddles, 9 of the same cases give one, and ωB97M-V is off by a mean of 10 kJ/mol (6.3%), and most on Si2H6, whose saddle lies under its products. Its changes between like molecules are 83% off, and too few are clear for a verdict. Any complex of the two reactants isn't calculated here. Where a Lewis acid meets a base such as NH3 or H2O, the barrier from their complex can be higher by 100 kJ/mol or more."], "members": [{"member": "RuF3 (X = F)", "note": "The saddle lies below the separate reactants, which first bind to each other. Oxidative addition followed by reductive elimination, a common path on a centre with d electrons to spare, wasn't searched.", "ωB97M-V": -35.4, "PBE0-D3(BJ)": -39.1, "r²SCAN-D4": -40.1, "ωB97M(2)": -33.4, "CCSD(T)": -40.3}, {"member": "RuCl3 (X = Cl)", "note": "The saddle lies below the separate reactants, which first bind to each other. Oxidative addition followed by reductive elimination, a common path on a centre with d electrons to spare, wasn't searched. The DFT code warned of RuCl3 in CCSD(T) (reference not lowest), so that method's value is less sure.", "ωB97M-V": -14.5, "PBE0-D3(BJ)": -27.4, "r²SCAN-D4": -32.0, "ωB97M(2)": -17.0, "CCSD(T)": -23.3}, {"member": "RuBr3 (X = Br)", "note": "Oxidative addition followed by reductive elimination, a common path on a centre with d electrons to spare, wasn't searched. The DFT code warned of RuBr3 in CCSD(T) (reference not lowest), so that method's value is less sure.", "ωB97M-V": 3.6, "PBE0-D3(BJ)": -11.4, "r²SCAN-D4": -9.7, "ωB97M(2)": 4.0, "CCSD(T)": 0.1}], "agreement": {"margin": 4.0, "all methods": {"on_each_member's_sign": {"agree": 2, "disagree": 0, "too_close_to_tell": 1}, "on_each_pair's_order": {"agree": 3, "disagree": 0}}, "PBE0-D3(BJ) against ωB97M-V": {"on_each_member's_sign": {"agree": 2, "disagree": 0, "too_close_to_tell": 1}, "on_each_pair's_order": {"agree": 3, "disagree": 0}, "mean_difference": -10.5, "mean_absolute_difference_as_percent_of_the_mean_size": 59.1, "mean_absolute_difference_in_changes_between_members_as_percent_of_their_mean_size": 29.0}, "r²SCAN-D4 against ωB97M-V": {"on_each_member's_sign": {"agree": 2, "disagree": 0, "too_close_to_tell": 1}, "on_each_pair's_order": {"agree": 3, "disagree": 0}, "mean_difference": -11.8, "mean_absolute_difference_as_percent_of_the_mean_size": 66.4, "mean_absolute_difference_in_changes_between_members_as_percent_of_their_mean_size": 32.8}, "ωB97M(2) against ωB97M-V": {"on_each_member's_sign": {"agree": 2, "disagree": 0, "too_close_to_tell": 1}, "on_each_pair's_order": {"agree": 3, "disagree": 0}, "mean_difference": -0.0333, "mean_absolute_difference_as_percent_of_the_mean_size": 9.2, "mean_absolute_difference_in_changes_between_members_as_percent_of_their_mean_size": 11.5}, "CCSD(T) against ωB97M-V": {"on_each_member's_sign": {"agree": 2, "disagree": 0, "too_close_to_tell": 1}, "on_each_pair's_order": {"agree": 3, "disagree": 0}, "mean_difference": -5.73, "mean_absolute_difference_as_percent_of_the_mean_size": 32.1, "mean_absolute_difference_in_changes_between_members_as_percent_of_their_mean_size": 13.6}}}]}